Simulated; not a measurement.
{"fragment": "AlCl2", "formula": "AlCl2", "face": "θ-CuAl₂(001)", "about": "Part of a network of reactions for the thermal atomic layer deposition of CuAl2 on itself. The slab was cut from the crystal at rev-vdW-DF2's lattice (a = 6.044, c = 4.870 Å), and is 7.1 Å thick, with its lowest 55% of atoms held and Al outermost. In rev-vdW-DF2 it had the lowest surface energy of 29 endings of 9 low-index faces that aren't polar, each in its smallest cell, at chemical potentials midway between those of the film's equilibria with its two neighbouring solids. In rev-vdW-DF2's tests of this slab with Cl, CO and an adatom, a finer k-mesh than the energies' moved an energy of adsorption by up to 0.07 eV (5.8%), a wider cell (where the site was the same) by 0.02 eV (1.8%), and more held layers by 0.10 eV (8.0%), where the percentages are of those energies' mean size. The film is taken to be this form of the crystal, though it may grow in another, or be amorphous.", "method": "Plane-wave PAW DFT. rev-vdW-DF2 made the structures and vibrations, from starts that learned potentials proposed, and r²SCAN+rVV10, optB88-vdW and RPBE are single points on those structures. optB88-vdW is close kin to rev-vdW-DF2, so their agreement shows little, and RPBE has no dispersion, so it binds large fragments too weakly. A star marks what is adsorbed. Each fragment is alone in its cell on a clean face, where a film that grows is crowded and rough. Energies are electronic, with no zero-point energy unless they say so. The slab is Al64Cu24, with its lowest 48 atoms held, in a cell of 1.46 nm² by 25 Å, with a dipole correction. Its k-mesh is 3×3 for structures and 3×3 for energies, which are extrapolated from a Gaussian smearing of 0.2 eV. Each energy had a search for lower electronic states. rev-vdW-DF2's also tested for a magnet, and the other methods have spin only where it found one. Free molecules and solids were relaxed in rev-vdW-DF2 too, in cells and meshes of their own, and each method has one cutoff for them and the slab. Atoms count as bonded within 1.22 times the sum of their covalent radii plus 0.1 Å, and hollows of different stacking aren't told apart. Wavenumbers are with the slab held still, so by the reduced mass the stretch of a bond to one of its atoms is too low, by up to about half where that atom is much the lighter.", "search": "The learned potential PET-MAD relaxed 112 starts, which were made by docking it at random sites. It then tried 64 changes to the lowest. Another learned potential relaxed 144 more starts. DFT relaxed 5 of the proposed structures.", "known_errors": ["Against 9 binding energies of H, O and small molecules on Ru, Rh and Ir, derived from measurements, the mean absolute error was 0.33 eV (29% of the mean size) in rev-vdW-DF2, 0.49 (43%) in r²SCAN+rVV10, 0.33 (29%) in optB88-vdW and 0.29 (25%) in RPBE. In rev-vdW-DF2, all of them were too strong. RPBE's error is mostly that of NH₃ and two alkanes, which it binds too weakly or not at all. In rev-vdW-DF2, 7 differences between them of over 0.2 eV (0.61 on average) were 25% off, and 100% had the right sign. So rev-vdW-DF2 missed our pass mark (0.2 eV and 25%, with differences under 50% off and 85% right in sign). Trends between faces are barely tested. No measured case had a halogen, a precursor or a large ligand, or was on Mo or a compound.", "In all 26 whole reactions that were checked against tabulated enthalpies (of metal halides, carbonyls and RuO₄), all four methods put the way from the gaseous precursor to the film too far uphill, by a mean 1.6 to 1.9 eV a molecule (47% to 57% of the mean size). Their spread doesn't show this error, and how it's shared among the steps is unknown.", "A random 75 early fragments were searched again, about three times as hard and from another seed. In rev-vdW-DF2 that found a state over 0.1 eV lower (3% of a mean formation energy) in 6 of them, by at most 0.8 eV. The larger ones among them had had about 50 to 65 starts on PET-MAD, where later ones have 112."], "first_starts_that_became_something_else_on_PET-MAD": {"AlCl* + Cl*": 5}, "formation_energy_eV": {"reaction": "Al(solid) + 2 HCl(g) → AlCl2* + H2(g)", "rev-vdW-DF2": -3.14, "r²SCAN+rVV10": -3.22, "optB88-vdW": -3.46, "RPBE": -2.64, "range": "0.82 eV, 26% of their mean size (0.32 eV without RPBE)", "signs": "agree"}, "in_rev-vdW-DF2": {"bonded": "Al to 2 Al; Cl to 1 Al", "bonds_to_the_slab_Å": {"Al1–Al(s)": [2.59, 2.59], "Cl2–Al(s)": [2.4]}, "own_bonds_Å": {"Al1–Cl2": 2.32, "Al1–Cl3": 2.13}, "bader_charge_e": -0.15, "bader_charges_e": {"Al1": 1.55, "Cl2": -0.88, "Cl3": -0.82}, "work_function_eV": {"clean": 4.06, "with_it": 4.68}, "largest_move_of_a_slab_atom_Å": 0.64, "poses_and_their_eV_above_it_on_the_structures_mesh": [["Al to 2 Al; Cl to 1 Al", 0.0], ["Al to 3 Al; Cl to 1 Al", 0.13], ["Al to 2 Al; Cl to 1 Al (×2)", 0.18], ["Al to 3 Al and 1 Cu; Cl to 1 Al", 0.21]], "structure_Å": "Al1 0.00 0.00 2.13; Cl2 1.62 -1.62 2.56; Cl3 -0.75 0.75 3.98; Al(s) -1.42 -1.21 0.33; Al(s) 1.21 1.42 0.33; Al(s) 1.99 -1.99 0.22"}, "run_times": ["a search for a fragment's poses with the learned potential PET-MAD (91 atoms): 500 s on 16 vCPUs (AMD EPYC).", "relaxations with a learned potential, and not DFT (91 atoms): 14 s on one shared H100.", "rev-vdW-DF2 relaxation of a slab, 6 runs (88 to 91 atoms): 45 to 199 s each on 16 vCPUs (AMD EPYC).", "rev-vdW-DF2 single point on a slab, with a search for lower electronic states, 3 runs (88 to 91 atoms): 29 to 319 s each on 16 vCPUs (AMD EPYC).", "r²SCAN+rVV10 single point on a slab, with a search for lower electronic states, 2 runs (88 to 91 atoms): 112 to 197 s each on 16 vCPUs (AMD EPYC).", "optB88-vdW single point on a slab, with a search for lower electronic states, 2 runs (88 to 91 atoms): 32 to 47 s each on 16 vCPUs (AMD EPYC).", "RPBE single point on a slab, with a search for lower electronic states, 2 runs (88 to 91 atoms): 34 to 53 s each on 16 vCPUs (AMD EPYC).", "rev-vdW-DF2 force constants of an adsorbate by finite differences in the DFT code (91 atoms): 593 s on 16 vCPUs (AMD EPYC)."]}